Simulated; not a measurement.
{"formula": "Tl2Ti4O9", "space_group": "C2/m", "property": "band gap under pressure", "method": {"name": "r²SCAN, from cells of slightly less and more volume with the shape and atoms relaxed, at 0 K", "program": "dft", "known_error": "In our tests of r²SCAN on nine mostly stiff crystals without moments, the gap's dE/d ln V was on average 1.0 eV from the measured one and its dE/dP 7 meV per GPa, though a soft crystal's error per GPa can be many times that."}, "notes": ["The slopes leave out spin–orbit coupling, which can change them.", "The remaining notes are on the crystal's structure and ground state.", "In a wide-gap oxide of Ti, V, Nb, Ta, Mo or W, the gap in r²SCAN is typically 0 to 15% below the measured edge of absorption, by our tests."], "caution": "Some of these results are doubtful; see the notes after them.", "values": {"gap_slope_with_pressure_meV_per_GPa": -65.1, "gap_slope_with_log_volume_eV": 3.0, "least_direct_gap_slope_with_log_volume_eV": null, "hydrostatic_bulk_modulus_GPa": 46.0}, "structure": {"cell": {"a": 19.281, "b": 3.764, "c": 12.091, "beta": 106.79}, "sites": [["Tl", "4i", 0.0108, 0, 0.3211], ["Tl", "4i", 0.0836, 0, 0.086], ["Ti", "4i", 0.2545, 0, 0.8326], ["Ti", "4i", 0.2961, 0, 0.6033], ["Ti", "4i", 0.3349, 0, 0.377], ["Ti", "4i", 0.371, 0, 0.1376], ["O", "4i", 0.156, 0, 0.8561], ["O", "4i", 0.1948, 0, 0.6418], ["O", "4i", 0.2314, 0, 0.4222], ["O", "4i", 0.2672, 0, 0.2006], ["O", "4i", 0.3152, 0, 0.9727], ["O", "4i", 0.3342, 0, 0.7575], ["O", "4i", 0.372, 0, 0.5376], ["O", "4i", 0.4092, 0, 0.3177], ["O", "4i", 0.4571, 0, 0.1236]], "relaxed_in": "r²SCAN", "starting_structure": "a measured one from the Crystallography Open Database"}, "ground_state": {"method": "r²SCAN", "program": "dft", "energy_above_hull_meV_per_atom": 1, "band_gap_eV": 3.11, "band_gap_with_spin_orbit_eV": 3.09, "magnetic_order": "none"}, "notes_on_the_results": {"notes": ["With 2% less and more volume (steps of 0.02 in ln V), and the shape and atoms relaxed, the pressure changes by +1.10 and −0.74 GPa, which is a bulk modulus of 46.0 GPa. Each 1% of volume changes a by 0.90%, b by 0.04% and c by 0.12%, and the angles too.", "The r²SCAN gap changes by −73 meV when squeezed and by +47 meV when stretched, so dE/d ln V is 3.00 eV and dE/dP is −65.1 meV per GPa. The two sides differ, so that slope is rough.", "The least direct gap changes by −84 meV when squeezed and by +65 meV when stretched. Those make no single slope. The squeezed side alone gives a dE/d ln V of 4.18 eV and the stretched side 3.25, and neither counts as a result.", "Its elastic constants didn't settle whether the structure is mechanically stable, and these results are for it with its symmetry kept."]}, "run_times": {"this_property": ["r²SCAN relaxation in a fixed cell, 9 runs (30 atoms, 120 k-points): from 20 s (1 step) to 74 s (8 steps) on 16 vCPUs (AMD EPYC), summing to 6.7 min.", "r²SCAN single point with band energies, 3 runs (30 atoms, 24 k-points, bands at 39 k-points): 11 to 16 s each on 16 vCPUs (AMD EPYC), summing to 42 s.", "Together these used 2.0 vCPU-hours."]}}